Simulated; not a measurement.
{"formula": "TlTaS4", "space_group": "C2/c", "property": "spin–orbit splittings at the band edges", "method": {"name": "r²SCAN with spin–orbit coupling", "program": "dft", "known_error": "In our tests on 11 semiconductors with no atom heavier than tellurium, r²SCAN's split-off energies were typically 5% under the measured ones (in Carrier and Wei, arXiv:cond-mat/0403409), while its gaps are usually too narrow, and its spin splittings have had only one test against measurement (Sakano et al., arXiv:1205.3005)."}, "notes": ["The bands, and so the gap, were made self-consistent with spin–orbit coupling, with no atom moved.", "The crystal has an inversion, which with time reversal keeps every level twofold, so no band's spins are split.", "Coordinates of k are in the reciprocal axes of the conventional cell.", "The remaining notes are on the crystal's structure and ground state.", "The gap in r²SCAN+rVV10 is typically 20 to 30% too narrow, by our tests."], "values": {"r²SCAN_gap_without_the_coupling_eV": 1.22, "r²SCAN_gap_with_the_coupling_eV": 1.2, "valence_top_at": "near k = (0.56, 0, 0.1)", "conduction_bottom_at": "near k = (0.17, 0, 0)", "valence_spin_splitting_meV": 0, "valence_spin_splitting_coefficient_α_eV_Å": 0, "conduction_spin_splitting_meV": 0, "conduction_spin_splitting_coefficient_α_eV_Å": 0}, "structure": {"cell": {"a": 7.819, "b": 11.897, "c": 6.526, "beta": 92.32}, "sites": [["Tl", "4e", 0, 0.1353, 0.25], ["Ta", "4e", 0, 0.5605, 0.25], ["S", "8f", 0.1091, 0.2568, 0.665], ["S", "8f", 0.2056, 0.474, 0.03]], "relaxed_in": "r²SCAN+rVV10", "starting_structure": "a calculated one from the Alexandria database"}, "ground_state": {"method": "r²SCAN+rVV10", "program": "dft", "energy_above_hull_meV_per_atom": 66, "magnetic_order": "none"}, "notes_on_the_results": {"notes": ["Without the coupling, neither edge is a threefold level that lies clear of the other bands, so no split-off energy is given."]}, "run_times": {"this_property": ["r²SCAN single point, 2 runs (12 atoms): 8 s (36 k-points) and 18 s (144 k-points) on 4 vCPUs (Intel Xeon).", "r²SCAN single point with band energies, 2 runs (12 atoms, 36 k-points): 5 s (bands at 78 k-points) and 7 s (bands at 59 k-points) on 16 vCPUs.", "r²SCAN single point with band energies (12 atoms, 36 k-points, bands at 30 k-points): 14 s on 4 vCPUs (Intel Xeon).", "r²SCAN+SOC single point with band energies (12 atoms, 36 k-points, with a search for the band edges over many further k-points): 16 s on 16 vCPUs (Intel Xeon).", "Together these used 10 vCPU-minutes."]}}